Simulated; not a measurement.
{"formula": "Te2Se", "space_group": "P6_3mc", "property": "relaxed structure and formation energy", "method": {"name": "r²SCAN+rVV10", "program": "dft", "known_error": "On layered crystals in our tests, it missed measured formation enthalpies by 0.08 eV per atom and volumes by 1.9% on average. Its competing phases and elements may have used one too. Put on one zero, their energies agreed within 0.13 meV per atom in nine of ten, but about one magnetic run in fifty ended in another state."}, "notes": ["The values with spin–orbit coupling rest on a further run, with no atom moved. All the others leave it out.", "The hull is built from a list of measured and predicted phases of these elements, in the same method. Most of those were relaxed by a learned potential and then loosely by DFT, which in a few left the potential's cell as it was.", "A label such as Te1 counts that element's sites, in the structure's order.", "The formation energy is relative to trigonal Te and trigonal Se.", "Without spin–orbit coupling, a narrow gap in r²SCAN+rVV10 of a compound of Sb, Te, Hg or Tl can be too wide as well as too narrow.", "With spin–orbit coupling a gap in r²SCAN+rVV10 is usually too narrow, so it needn't be nearer the real one than the gap without."], "caution": "Some of these results are doubtful; see the notes after them.", "structure": {"cell": {"a": 4.07, "c": 12.738}, "sites": [["Te", "2a", 0, 0, 0], ["Te", "2b", "1/3", "2/3", 0.1472], ["Se", "2b", "1/3", "2/3", 0.7738]], "relaxed_in": "r²SCAN+rVV10", "before_relaxation": {"source": "a calculated one from the Open Quantum Materials Database", "space_group": "Cmc2_1", "cell": {"a": 4.109, "b": 7.137, "c": 12.912}, "sites": [["Te", "4a", 0, 0.0166, 0], ["Te", "4a", 0, 0.3517, 0.1457], ["Se", "4a", 0, 0.3178, 0.77]]}}, "values": {"formation_energy_eV_per_atom": 0.037, "energy_above_hull_meV_per_atom": 56, "cohesive_energy_eV_per_atom": 2.53, "band_gap_eV": 0.61, "gap_is_direct": false, "least_direct_gap_eV": 0.65, "density_g_per_cm3": 6.07, "volume_Å3_per_atom": 30.46, "magnetic_order": "none", "formation_energy_with_spin_orbit_eV_per_atom": 0.046, "band_gap_with_spin_orbit_eV": 0.3, "least_direct_gap_with_spin_orbit_eV": 0.4, "dimensions_of_bonding": 2, "is_polar": true, "nearest_neighbours_Å": {"Te–Se": 2.85, "Te–Te": 3.01}, "neighbours": {"Te1": "3 Te at 3.01 Å", "Te2": "3 Se at 2.85 Å and 3 Te at 3.01 Å", "Se": "3 Te at 2.85 Å"}, "lowest_mixture_of_other_formulas": [{"formula": "TeSe", "space_group": "P1", "share_of_atoms": 0.667, "formation_energy_eV_per_atom": -0.015, "structure_is_from": "the Materials Project"}, {"formula": "Te", "share_of_atoms": 0.333}], "energy_above_that_mixture_meV_per_atom": 47}, "notes_on_the_results": {"notes": ["DFT reaches this structure both by itself and after a learned potential has taken the relaxation's first steps. No distortion of lower symmetry was looked for, except any that an order of spins or orbitals brings, so the crystal may be unstable against one.", "With a gap as narrow as this crystal's, r²SCAN+rVV10 can put the wrong valley lowest, as it does in Ge.", "The crystal's relaxation began in space group Cmc2_1 with 6 atoms in the primitive cell, and ended within 0.03 Å of the higher symmetry of space group P6_3mc.", "Through its 3 Se, Te2 shares corners with 6 Te (Te–Se–Te 91°).", "The strongest bonds, judged by their lengths, form layers, and the shortest contact between those is Te–Se at 3.72 Å.", "The crystal lies 56 meV per atom above another structure of this formula, one from our own calculations in space group C2, whose strongest bonds, judged by their lengths, form chains. That structure has a formation energy of −0.019 eV per atom and 31.6 Å³ per atom, and is listed with 3 atoms in its primitive cell. On its own mesh of k-points, that structure's gap is 0.8 eV in r²SCAN+rVV10 (a full calculation, which looks between those k-points, may find it up to 1 eV narrower, or closed).", "The relaxed crystal is itself among the listed phases, one from OQMD.", "No moments survive from a start with parallel spins.", "The band gap is indirect, from a point near k = (0.2, 0.2, 0) to a point near k = (0.19, 0, 0). The least direct gap lies at a point near k = (0.19, 0, 0). Here k is in the reciprocal axes of the conventional cell."]}, "run_times": {"relaxation_and_ground_state": ["The learned potential PET-MAD, first guess at the structure, which DFT may not use (6 atoms): 11 s on 4 vCPUs (AMD EPYC).", "r²SCAN+rVV10 single point, 3 runs (6 atoms): from 9 s (60 k-points) to 13 s (48 k-points, spin-polarised) on 4 vCPUs (AMD EPYC), summing to 35 s.", "r²SCAN+rVV10 relaxation, 4 runs (6 atoms): from 14 s (48 k-points, 5 steps) to 36 s (96 k-points, 10 steps) on 4 vCPUs (AMD EPYC), summing to 82 s.", "r²SCAN+rVV10 relaxation (6 atoms, 243 k-points, 6 steps): 14 s on 16 vCPUs (AMD EPYC).", "r²SCAN+rVV10 single point with band energies (6 atoms, 128 k-points, bands at 147 k-points): 11 s on 16 vCPUs (AMD EPYC).", "r²SCAN+rVV10 single point with band energies, 3 runs (6 atoms, 128 k-points): from 11 s (bands at 10 k-points) to 18 s (bands at 51 k-points) on 4 vCPUs (AMD EPYC), summing to 44 s.", "r²SCAN+rVV10+SOC single point with band energies, 2 runs (6 atoms, 60 k-points): 11 s (bands at 12 k-points) and 18 s (with a search for the band edges over many further k-points) on 16 vCPUs (AMD EPYC).", "Together these used 26 vCPU-minutes."]}}